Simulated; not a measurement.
{"formula": "K2WO4", "space_group": "C2/m", "property": "relaxed structure and ground state", "method": {"name": "optB86b-vdW", "program": "VASP 6.6.1", "in_general": "The crystal is relaxed with density functional theory in VASP, a plane-wave PAW code, using optB86b-vdW, a nonlocal van der Waals functional, with spin. DFT starts from a learned potential's guess (PET-MAD or PET-OMat) where that lies near the starting structure, and from the starting structure too where the guess goes far. A few collinear magnetic orders are tried wherever a moment survives, and the relaxation keeps the starting symmetry unless such an order lowers it. All this is at 0 K, for perfectly ordered crystals, without zero-point energy, spin–orbit coupling or a Hubbard U. VASP gives the energies, forces and stresses, and our own optimiser moves the atoms and the cell, with the stress corrected for the finite cutoff."}, "values": {"volume_Å3_per_atom": 18.18, "density_g_per_cm3": 4.25, "formation_energy_eV_per_atom": -2.343, "band_gap_eV": 4.65, "least_direct_gap_eV": 4.85, "magnetic_order": "none"}, "structure": {"cell": {"a": 12.353, "b": 6.07, "c": 7.527, "beta": 115.58}, "sites": [["K", "4i", 0.0086, 0, 0.2348], ["K", "4i", 0.3447, 0, 0.2532], ["W", "4i", 0.3245, 0, 0.7745], ["O", "4i", 0.1664, 0, 0.6148], ["O", "4i", 0.4141, 0, 0.6398], ["O", "8j", 0.1424, 0.2595, 0.0731]], "relaxed_in": "optB86b-vdW", "starting_structure": "a measured one from the Crystallography Open Database", "before_relaxation": {"space_group": "C2/m", "cell": {"a": 12.39, "b": 6.105, "c": 7.56, "beta": 115.96}, "sites": [["K", "4i", 0.01, 0, 0.235], ["K", "4i", 0.346, 0, 0.259], ["W", "4i", 0.3245, 0, 0.7725], ["O", "4i", 0.164, 0, 0.623], ["O", "4i", 0.416, 0, 0.649], ["O", "8j", 0.141, 0.261, 0.074]]}}, "measured": ["Measured at an unlisted temperature: a = 12.390 Å, b = 6.105 Å, c = 7.560 Å and β = 115.96° (Koster et al., Acta Crystallographica B 25, 1704, 1969; COD 2107025). The relaxed volume is 1.0% smaller. In the measured cell, the relaxed fractional coordinates put every atom within 0.08 Å of its measured place."], "notes_on_the_results": {"notes": ["Relaxed K₂WO₄: space group C2/m, 14 atoms in the primitive cell, 18.18 Å³ per atom, 4.25 g/cm³", "Neighbours: K1 has 8 O at 2.68 to 3.20 Å. K2 has 8 O at 2.66 to 3.21 Å. W has 4 O (2 at 1.79 and 2 at 1.80 Å) [WO₄ tetrahedron]. O1 has 1 W at 1.80 Å and 4 K (1 at 2.68, 1 at 2.84 and 2 at 3.21 Å). O2 has 1 W at 1.80 Å and 4 K (1 at 2.66, 1 at 2.73 and 2 at 3.20 Å). O3 has 1 W at 1.79 Å and 4 K (2 at 2.76, 1 at 2.90 and 1 at 2.92 Å). The shortest K–K distance is 3.45 Å and K–W 3.50 Å.", "Formation energy: −2.343 eV per atom, from bcc K (space group Im-3m), bcc W (space group Im-3m) and O₂ molecules.", "Magnetism: no moments survive from a start with parallel spins.", "Band gap (optB86b-vdW): 4.65 eV, indirect, from the zone-boundary point k = (1, 0, −0.5) to Γ. The least direct gap is 4.85 eV, at Γ. Here k is in the reciprocal axes of the conventional cell."]}, "run_times": {"this_calculation": ["VASP, optB86b-vdW single point, 2 runs (14 atoms): 1.9 min (3×3×3 k-mesh, spin-polarised, light settings) and 2.4 min (72 k-points) on 16 vCPUs (AMD EPYC).", "The learned potential PET-OMat, finite-difference Hessian to precondition DFT's relaxation (14 atoms): 12 s on 4 vCPUs (AMD EPYC).", "VASP, optB86b-vdW relaxation (14 atoms, 3×3×3 k-mesh, 3 steps): 2.4 min on 16 vCPUs (Intel Xeon).", "VASP, optB86b-vdW single point with band energies (14 atoms, 36 k-points, bands at 99 k-points): 3.4 min on 16 vCPUs (AMD EPYC).", "Together these used 2.7 vCPU-hours."]}}